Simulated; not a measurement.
{"formula": "Cu2ZnSiS4", "space_group": "Pc", "property": "piezoelectric response", "method": {"name": "r²SCAN, from the Berry phases and stresses of strained cells, the Born charges and the vibrations at Γ, at 0 K", "program": "dft", "known_error": "In our tests of r²SCAN on three crystals like wurtzite, d₃₃ was 2 to 20% from the measured one, and a soft crystal's coefficients, or those whose electrons' and atoms' parts largely cancel, can be much further off."}, "notes": ["The coefficients are the independent ones of one domain, in Voigt's notation, with x along a and y in the plane of a and b. e is for a held strain, and d for a free crystal.", "The remaining notes are on the crystal's structure and ground state.", "r²SCAN puts Cu's and Ag's filled d levels too high, so such a compound's gap is typically 0.6 to 1.1 eV too narrow, and can close."], "caution": "Some of these results are doubtful; see the notes after them.", "structure": {"cell": {"a": 6.111, "b": 6.368, "c": 9.575, "beta": 129.64}, "sites": [["Cu", "2a", 0, 0.154, 0], ["Cu", "2a", 0.2452, 0.3287, 0.7503], ["Zn", "2a", 0.7465, 0.3254, 0.2463], ["Si", "2a", 0.5031, 0.1733, 0.4987], ["S", "2a", 0.1562, 0.1751, 0.503], ["S", "2a", 0.376, 0.3298, 0.2584], ["S", "2a", 0.6206, 0.1424, 0.9944], ["S", "2a", 0.8623, 0.3262, 0.7395]], "relaxed_in": "r²SCAN", "starting_structure": "a calculated one from the Materials Project"}, "values": {"largest_longitudinal_e_C_per_m2": 0.19, "largest_longitudinal_d_pC_per_N": 1.7, "largest_shear_d_pC_per_N": 2.7, "size_of_hydrostatic_d_pC_per_N": 0.5, "largest_longitudinal_g_mV_m_per_N": 21.4, "largest_thickness_coupling_k2_percent": 0.3, "largest_shear_thickness_coupling_k2_percent": 0.5, "largest_clamped_film_e31f_C_per_m2": 0.19, "largest_harvesting_figure_GPa": 0.5, "e_C_per_m2": {"e11": -0.19, "e12": 0.13, "e13": 0.14, "e15": 0.0, "e24": -0.02, "e26": 0.08, "e31": 0.01, "e32": -0.02, "e33": 0.02, "e35": 0.04}, "d_pC_per_N": {"d11": -1.7, "d12": 1.0, "d13": 1.2, "d15": 0.1, "d24": -0.4, "d26": 2.4, "d31": 0.0, "d32": -0.3, "d33": 0.3, "d35": 1.3}, "elastic_constants_GPa": {"C11": 176, "C12": 51.3, "C13": 49.1, "C22": 139, "C23": 64.7, "C33": 133, "C44": 36.6, "C55": 34.0, "C66": 32.3, "C15": 0.1, "C25": 0.2, "C35": -0.2, "C46": 0.1}}, "ground_state": {"method": "r²SCAN", "program": "dft", "energy_above_hull_meV_per_atom": 0, "magnetic_order": "none"}, "notes_on_the_results": {"notes": ["The longitudinal e is largest in size along a, at −0.19 C/m². Of that, +0.60 comes from the electrons with the atoms held, and −0.79 from the atoms' shifts.", "A plate's most nearly longitudinal thickness vibration has a coupling k² of up to 0.3%, with the plate's normal along a. Along it, the static permittivity with the cell held is 9.0, and the stiffness against stretching is 176 GPa. A shear thickness vibration's k² is up to 0.5%, with the normal along (x, y, z) = (−0.83, 0.52, 0.19).", "In a film that its substrate holds in the plane, the transverse coefficient e₃₁,f, which is the charge on its faces for a stretch in the plane, is up to 0.19 C/m² in size, with the film's normal along a. The harvesting figure e₃₁,f²/ε is up to 0.5 GPa, with the normal along a, where the film's relative permittivity is 9.0.", "In size, the largest longitudinal d is 1.7 pC/N, along a. The largest voltage coefficient g of a plate with electrodes on its faces, which is d over the free crystal's permittivity, both along its normal, is 21.4 mV m/N, along a. The largest shear coefficient of any cut is 2.7 pC/N in size, with the field along (x, y, z) = (−0.85, 0.48, 0.20), and the shear in a plane that contains the field. The hydrostatic coefficient, which is the polarisation that an equal pressure on all sides gives, is 0.5 pC/N in size.", "The electrons' and the atoms' parts largely cancel, so e and the figures that follow from it are rough."]}, "run_times": {"this_property": ["r²SCAN DFPT Γ-point phonons, permittivity and Born charges with their ground state (16 atoms, 54 k-points, 360-point k-mesh for the field's response in a reduced basis): 14 min on 16 vCPUs (AMD EPYC).", "r²SCAN single point with Berry-phase polarisation, 9 runs (16 atoms, 4×4×4 k-mesh): 93 s to 2.2 min each on 4 vCPUs (Intel Xeon), summing to 16 min.", "Together these used 4.9 vCPU-hours."]}}